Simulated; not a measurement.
{"what": "Modifying a surface, as before an etch: added Cl, on Mo(110), with half a layer of O in threefold hollows (2×1)", "coverage": "8 Cl atoms in the cell, which is 7.2 per nm², or 1/2 for each (1×1) cell of the unreconstructed face", "series": "The coverage changes, through 4, 8, 12 and 16 in the cell.", "method": "Plane-wave PAW DFT in our DFT code, with a smooth cutoff centred on 570 eV, a Γ-centred 3×3 mesh, a dipole correction, and Gaussian smearing of 0.2 eV, extrapolated to zero. Slabs and gases were relaxed in r²SCAN+rVV10. RPBE and rev-vdW-DF2 are single points on the r²SCAN+rVV10 structures and lattice, and of those only rev-vdW-DF2 has dispersion. The cell keeps the untreated lattice, so a modified layer can be strained. Energies have no zero-point, thermal or spin–orbit terms, and none is a barrier. Each slab's energy had a search for lower electronic states, spin-polarised ones included. Each gas is the lowest of a few shapes, in each functional's own lowest spin, which needn't be the measured ground state.", "starting_surface": "Mo₆₄O₈, over 111.8 Å². The slab was cut from the bulk crystal, with 4 atomic layers. The lowest 2 are held at the bulk's places. The pattern of O is borrowed from W(110).", "search": "Basin hopping with short anneals, on the learned potentials PET-MAD-XS and PET-MAD-S (1.6), which have no spin, tried 13,586 structures, with the added atoms on the surface, in its bonds and beneath it. From the lowest, 200 more were tried on another learned potential. The lowest structures on like materials, at a lower coverage (repeated at other sites), at a neighbouring coverage (after a further search) and with other added elements were also tried here, first on a learned potential. The structure shown was missed by this coverage's own search, and made from the lowest on a material with other elements of the same groups. The surface's own atoms could move, but none was added or lost. A structure didn't count if a molecule had come off, if two like added atoms had bonded, if one lay among the held atoms, or if it stood over 6 Å above the starting top. DFT calculated 21 of them and relaxed 4, with PET-MAD-S choosing the optimiser's steps. DFT ranked them without spin, apart from the few that had a search for lower states, and then tried 17 of the others again with spin. The lowest in this cell needn't be the real surface's form, nor one that it can reach.", "known_errors": "This kind's check against measurements passed for structures, and missed for energies and levels. In r²SCAN+rVV10, 25 bond lengths of adatoms on metals, Si and Ge were off by a mean 1.3% (0.03 Å), and the commonest site was right in all 30 layers, though for I on Ni(100) the lowest structure was a rebuilt one, and not the measured overlayer. It overbound H, O, Cl and I on metals by a mean 12% of the bond to the free atom (0.41 eV in 14 cases, against a mark of 8%), and by 28% in the four with a halogen. On those 14, rev-vdW-DF2 erred by 12% and RPBE by 5%. They take the lowest calculated coverage, which can be below the measured one. In r²SCAN+rVV10, eight changes of a work function, ionisation energy or electron affinity were off by a mean 38% (0.51 eV, against a mark of 25%), and 11 of 12 measured signs were right. The largest error was 87% (2.6 eV), for O on diamond, where the search found a rebuilt layer that the real surface needn't have. Against nine measured enthalpies of reactions among main-group gases, the bare electronic energies were off by a mean 2% (0.16 eV) in r²SCAN+rVV10, 8% in RPBE, 5% in rev-vdW-DF2 and 2% in HSE06. Against four of tungsten's fluorides, which also lack spin–orbit coupling, r²SCAN+rVV10 overbound by a mean 7% (0.9 eV). Removal energies haven't been checked against measurements, and aren't etch rates. They can jump by several eV between coverages, with how well the hole heals. Of about 1,600 whose remaining atoms another calculation also reached, a fifth were over 10% lower with the rest in its lowest known form. RPBE's removal energies can be far below the others'. In one test each on Si, TiN and HfO₂, relaxing the slabs in RPBE at its own volume raised them by 1, 5 and 19% (up to 0.65 eV), which closed under a fifth of that difference. A second search, twice as hard and from another seed, ended over 0.05 eV a cell above or below the first in 3 of 78 plain overlayers, and in 33 of 76 rebuilt layers. Those 33 differed by a median 3% of the mean reaction energy (0.04 eV), and four by over 10%. On the same structures and one k-point, VASP differed from our DFT code by a mean 0.7% in both 173 reaction energies (0.01 eV) and 100 removal energies (0.03 eV). Lower structures can still have been missed. A rebuilt layer's shift of levels depends on the structure that its search ended in, which all the methods share. In 76 such layers a second search moved it by a mean 22% (0.24 eV) in r²SCAN+rVV10, and by up to 2 eV, with a change of sign. It moved 78 plain overlayers' shifts by a mean 4%, and seven of those by 0.05 to 0.5 eV.", "lowest_structure_in_r²SCAN+rVV10": "Back bonds broken in the cell: 8. Added atoms that lie beneath a neighbour: 0. The starting surface's adsorbed O counts among its own atoms, so an O's hop to another site also breaks back bonds. New bonds among the surface's own atoms: 8 Mo–O.", "reaction_energies_eV (negative is downhill)": [{"reaction": "1/2 Cl₂(g) → Cl(surface)", "mean_from_the_starting_surface": {"r²SCAN+rVV10": -2.23, "RPBE": -1.33, "rev-vdW-DF2": -2.0}, "methods_on_its_sign": "they agree", "mean_from_4_to_8_in_the_cell": {"r²SCAN+rVV10": -1.78, "RPBE": -0.76, "rev-vdW-DF2": -1.56}}, {"reaction": "Cl(g) → Cl(surface)", "mean_from_the_starting_surface": {"r²SCAN+rVV10": -3.54, "RPBE": -2.62, "rev-vdW-DF2": -3.41}, "methods_on_its_sign": "they agree"}, {"reaction": "HCl(g) → Cl(surface) + 1/2 H₂(g)", "mean_from_the_starting_surface": {"r²SCAN+rVV10": -1.27, "RPBE": -0.42, "rev-vdW-DF2": -1.14}, "methods_on_its_sign": "they agree"}], "taking_off_an_atom": {"about": "The energy to take one atom of the surface into the gas, alone or with ligands from within 5 Å. PET-MAD-S ranked up to 12 unlike atoms that have enough within that reach, mostly with only their own and the nearest others, and DFT relaxed what the easiest of those left behind. That had no further search, so each value is an upper bound on its reaction's energy in this cell. A lone atom was taken from a modified site. Bonds and moves are net changes, since a like atom can drop into the hole. Only these products were tried.", "from_this_surface": [{"leaves_as": "Mo(g)", "its_unpaired_electrons_in_r²SCAN+rVV10": 6, "energy_eV": {"r²SCAN+rVV10": 6.34, "RPBE": 5.92, "rev-vdW-DF2": 7.12}, "methods_on_the_sign": "they agree", "bonds_cut": {"Mo–Mo": 6, "Mo–O": 1, "Mo–Cl": 2}, "net_bonds_gained_by_the_rest": {"Mo–O": 2, "Mo–Cl": 2}, "atoms_tried": 2, "largest_move_of_the_rest_Å": 1.43}, {"leaves_as": "MoO₂Cl₂(g)", "its_unpaired_electrons_in_r²SCAN+rVV10": 0, "energy_eV": {"r²SCAN+rVV10": 3.97, "RPBE": 0.06, "rev-vdW-DF2": 3.29}, "methods_on_the_sign": "they agree", "bonds_cut": {"Mo–O": 4, "Mo–Cl": 5, "Mo–Mo": 6}, "its_ligands": "It had 3 of its 4 ligands, and took 1 from other atoms.", "atoms_tried": 2, "largest_move_of_the_rest_Å": 2.24}, {"leaves_as": "MoOCl₄(g)", "its_unpaired_electrons_in_r²SCAN+rVV10": 0, "energy_eV": {"r²SCAN+rVV10": 6.37, "RPBE": 1.99, "rev-vdW-DF2": 5.51}, "methods_on_the_sign": "they agree", "bonds_cut": {"Mo–Cl": 11, "Mo–Mo": 6, "Mo–O": 3}, "net_bonds_gained_by_the_rest": {"Mo–O": 2}, "its_ligands": "It had 2 of its 5 ligands, and took 3 from other atoms.", "atoms_tried": 2, "largest_move_of_the_rest_Å": 1.26}], "from_the_starting_surface": [{"leaves_as": "Mo(g)", "its_unpaired_electrons_in_r²SCAN+rVV10": 6, "energy_eV": {"r²SCAN+rVV10": 7.58, "RPBE": 6.87, "rev-vdW-DF2": 8.26}, "methods_on_the_sign": "they agree", "bonds_cut": {"Mo–Mo": 6, "Mo–O": 1}, "atoms_tried": 2, "largest_move_of_the_rest_Å": 0.36}]}, "the_modified_layer": {"about": "All in r²SCAN+rVV10, as means over each group. For the surface's own atoms, two numbers are the values before and after the modification. Bonds are judged by distance. A back bond joins two of the starting surface's atoms, other than H and terminal groups, and counts as broken once it's 25% longer or another atom has gone into it. ICOHP (more negative for a stronger covalent bond, and not a bond energy) and the bond order ICOBI come from our DFT code's own, still provisional projection, and compare only between bonds of the same elements. Bader's charges are left out where their basins are in doubt. Löwdin's depend on the projection, and show only trends.", "added_atoms": [{"atoms": "8 Cl, bonded to 3 Mo", "height_over_those_Å": 1.92, "Bader_charge_e": -0.49, "Löwdin_charge_e": -0.17, "Cl–Mo": {"length_Å": 2.546, "range_Å": [2.44, 2.6], "ICOHP_eV": -1.96, "ICOBI": 0.29}}], "lowest_and_highest_added_atom_over_the_starting_top_Å": [0.77, 0.78], "mean_distance_to_the_nearest_like_added_atom_Å": {"Cl": 3.14}, "the_surface's_atoms": [{"atoms": "8 Mo, bonded to 1 Cl of the added atoms", "rise_Å": 0.06, "Bader_charge_e": [0.5, 0.86], "change_of_Löwdin_charge_e": 0.16, "back_bonds_an_atom": {"before": 7.5, "kept": 7.0, "broken": 0.5, "new": {"O": 1.0}}, "kept_back_bonds": {"to": "Mo, O", "length_Å": [2.621, 2.637], "ICOHP_eV": [-2.29, -2.11], "ICOBI": [0.531, 0.468]}}, {"atoms": "8 Mo, bonded to 2 Cl of the added atoms", "rise_Å": -0.03, "Bader_charge_e": [0.49, 0.62], "change_of_Löwdin_charge_e": 0.02, "back_bonds_an_atom": {"before": 7.5, "kept": 7.0, "broken": 0.5}, "kept_back_bonds": {"to": "Mo, O", "length_Å": [2.622, 2.602], "ICOHP_eV": [-2.26, -2.28], "ICOBI": [0.527, 0.502]}}], "broken_back_bonds_in_the_cell": 8}, "levels_eV": {"work_function_before_and_after": {"r²SCAN+rVV10": [5.17, 5.11], "RPBE": [4.89, 4.81], "rev-vdW-DF2": [5.33, 5.16]}, "its_change": {"r²SCAN+rVV10": -0.06, "RPBE": -0.08, "rev-vdW-DF2": -0.17}}, "other_structures": {"others_that_r²SCAN+rVV10_relaxed_to_within_0.01_to_0.2_eV_a_cell": 0, "some_with_other_sites_or_bonds (which needn't be the next lowest)": [{"r²SCAN+rVV10_energy_above_this_one_eV_a_cell": 0.46, "added_atoms": "8 Cl bonded to 3 Mo. Broken bonds of the surface's own: 6. New ones: 8."}, {"r²SCAN+rVV10_energy_above_this_one_eV_a_cell": 3.05, "added_atoms": "8 Cl bonded to 3 Mo. Broken bonds of the surface's own: 0. New ones: 2."}]}, "structure": {"about": "Relaxed in r²SCAN+rVV10, in Cartesian Å, and without its 32 deepest atoms.", "cell": [[10.891, 0.0, 0.0], [-3.63, 10.268, 0.0], [0.0, 0.0, 27.0]], "added": ["Cl 1.36 0.96 10.59", "Cl 5.00 6.09 10.59", "Cl 1.36 8.66 10.59", "Cl 8.63 3.53 10.59", "Cl 6.81 0.96 10.58", "Cl -0.45 6.10 10.58", "Cl 3.18 3.53 10.58", "Cl 6.81 8.66 10.58"], "others": ["O 7.70 6.11 9.83", "O 0.43 3.54 9.83", "O 9.51 0.98 9.83", "O 2.25 6.11 9.83", "O 4.06 0.98 9.83", "O -1.38 8.68 9.83", "O 5.88 3.54 9.83", "O 4.06 8.68 9.83", "Mo 2.65 0.05 8.72", "Mo 6.28 5.19 8.72", "Mo 9.91 2.62 8.72", "Mo 2.65 7.75 8.72", "Mo 8.10 0.05 8.72", "Mo 0.83 5.19 8.72", "Mo 8.10 7.75 8.72", "Mo 4.46 2.62 8.72", "Mo 8.96 5.21 8.64", "Mo 5.33 0.07 8.64", "Mo 10.79 0.08 8.64", "Mo 1.70 2.64 8.64", "Mo 3.52 5.22 8.64", "Mo 5.33 7.77 8.64", "Mo -0.11 7.78 8.64", "Mo 7.15 2.65 8.64", "Mo 6.33 9.00 6.47", "Mo 2.70 3.86 6.47", "Mo -0.93 6.43 6.47", "Mo 6.33 1.30 6.47", "Mo 8.15 3.86 6.47", "Mo 0.89 9.00 6.47", "Mo 0.89 1.30 6.47", "Mo 4.52 6.43 6.47", "Mo 9.06 1.30 6.44", "Mo 7.24 6.43 6.44", "Mo 3.61 1.30 6.44", "Mo -0.02 3.86 6.44", "Mo -1.83 9.00 6.44", "Mo 1.80 6.43 6.44", "Mo 3.61 9.00 6.44", "Mo 5.43 3.86 6.44"]}, "run_times": ["r²SCAN+rVV10 relaxation of the starting surface in our DFT code, with other functionals' single points (72 atoms): 2,544 s on 16 vCPUs (Intel Xeon).", "r²SCAN+rVV10 relaxations of a gas in our DFT code, with other functionals' single points, 7 runs (1 to 6 atoms): 29 to 924 s each on 8 vCPUs (AMD EPYC, Intel Xeon).", "relaxations with the treatment undone, on the learned potential PET-MAD-S (1.6): 25 s on 32 vCPUs (AMD EPYC 9755).", "r²SCAN+rVV10 relaxations of the surfaces that products leave behind, in our DFT code, with other functionals' single points, 2 runs (71 to 79 atoms): 2,763 to 4,722 s each on 32 vCPUs (Intel Xeon, Intel Xeon 6975P-C).", "basin hopping on the learned potentials PET-MAD-XS and PET-MAD-S (1.6), 5 runs (80 atoms): 848 to 1,626 s each on 16 vCPUs (AMD EPYC, Intel Xeon).", "random changes to structures, with no calculation: 5 s on 4 vCPUs (AMD EPYC).", "relaxations with a learned potential, and not DFT, 5 runs (80 atoms): 1 to 24 s each on one shared H100.", "r²SCAN+rVV10 relaxations of a coverage's candidates in our DFT code, with other functionals' single points, 3 runs (80 atoms): 1,820 to 4,811 s each on 32 vCPUs (Intel Xeon, Intel Xeon 6975P-C)."]}